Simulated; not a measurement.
{"material": "rutile TiO₂ with 3 Ge for Ti in 8 formula units, with its cations in a quasi-random order, stress-free", "wanted": "its permittivity, soft modes and gap, as a capacitor's dielectric", "series": ["rutile TiO₂ with 3 M for Ti in 8 formula units, with its cations in a quasi-random order, stress-free: M changes", "rutile TiO₂ with n times 1 Ge for Ti, with its cations in a quasi-random order, stress-free: the share changes"], "method": "Plane-wave PAW DFT in VASP 6.6.1 (a patched build, r10 and r13), at 0 K and without spin, in a neutral periodic cell, Ti₅Ge₃O₁₆. It has a cutoff of 600 eV, mostly the GW potentials, a correction for Pulay stress, and 16 k-points, moved a quarter of a step off Γ. Its cations' order is the one in that cell whose pair correlations are nearest to a random alloy's. The learned potential PET-MAD searched for distortions from 34 shaken starts, and PBEsol relaxed its lowest 2 minima and went on from the lowest. As the cell repeats, its added Ge atoms form endless rows of sites under 4.7 Å apart. Each functional relaxed the atoms and the lattice itself, and went on downhill wherever a vibration at Γ was unstable, alone or with a strain, whose stiffness was taken from the learned potential. So only distortions with this cell's period were tried. Force constants are by central differences: along all 69 directions in PBEsol, and along the soft and polar ones (10 in r²SCAN+rVV10 and 10 in the LDA) in the others, with PBEsol's between the rest. Optical permittivities and Born charges are by perturbation theory, which VASP doesn't have for meta-GGAs. So each permittivity that is labelled r²SCAN+rVV10 has that functional's structure and forces, but PBEsol's optical part and Born charges on that structure. For fields of 1 MV/cm, the atoms are relaxed at fixed strain under the field's forces on their zero-field Born charges, with the symmetry that the field leaves. Gaps are on a finer mesh through Γ. A hybrid's is for the r²SCAN+rVV10 structure, as PBEsol's gap there plus the hybrid's change from it on a coarse mesh. The dielectric-dependent hybrid is PBE0 with its share of exact exchange set to 1 over PBEsol's mean optical permittivity there. In r²SCAN+rVV10 the force on an atom of Ge has a numerical ripple as it crosses the real-space grid. That was measured by sliding the whole crystal rigidly, at one k-point, and taken off the force constants, though some of it remains in the structure and in the values in a field. ", "definitions": "Permittivities are relative and at fixed strain, for one domain with classical ions at 0 K, and have no part from moving walls, hopping defects or carriers. a, b and c are the conventional axes of the ideal rutile structure, as this cell deforms them. Where it shears them, values along a, b and c are along the three perpendicular directions that lie nearest to them. A mean is a third of the trace. A numerical range is for every force constant being 0.1 eV/Å² stiffer or softer, and a permittivity is given as over a value where a direction that carries a dipole is too flat to resolve. The permittivity between two fields is the change in electric displacement over the change in field, each applied to the relaxed cell. An axis's soft mode is the lowest transverse vibration that gives at least a tenth of the ions' permittivity along it, or else the one that gives most. Where several give about a tenth, a slight change in the forces can change which that is. A negative frequency is an imaginary one. A polar distortion is one that allows a polarisation which the ions on their ideal sites wouldn't, and may be only a dopant's off-centring. Shifts are from the nearest ideal sites, less the anions' mean shift. Their polarisation has no part from the electrons, and includes that of the atoms that move around a dopant or vacancy, which isn't ferroelectricity. Space groups hold within 0.012 Å, and coordinations are Hoppe's effective ones. A cell's framework is the bonds of the cations on Ti's sites, up to 1.3 times each one's mean length. The cell counts as its phase while it keeps most of the ideal framework's bonds, gains few others, and keeps roughly its shape, so it may be tilted, distorted, or rebuilt around a dopant.", "known_errors": ["Against measurements, where the first method is judged by marks that were set beforehand. In these checks alone, a cell with any polar distortion counts as having a 1/ε of 0, since none of the measured crystals is ferroelectric.", "1/ε of rutile, anatase, SnO₂ and GeO₂ at room temperature, in r²SCAN+rVV10, PBEsol and the LDA: 7 values are off by a mean 27%, 31% and 21%, or with signs −23%, −31% and −19% (mark 20%). That misses.", "1/ε of rutile, titanates and BaZrO₃ under 50 K, in r²SCAN+rVV10, PBEsol and the LDA: 6 values are off by a mean 32%, 49% and 31%, or with signs −27%, −49% and −2.7% (mark 20%). That misses.", "1/ε between undoped oxides or their axes, in r²SCAN+rVV10, PBEsol and the LDA: 20 changes are off by 23%, 24% and 26% of their mean size (mark 50%); the sign is right in 20, 20 and 20 of 20 (mark 80%). That passes. Scored again afterwards, with each polar cell's own permittivity: 20 changes are off by 24%, 26% and 26% of their mean size; the sign is right in 20, 19 and 20 of 20.", "1/ε with doping or alloying, in rutile, perovskites and MgO, where Al in rutile has only a sign, in r²SCAN+rVV10, PBEsol and the LDA: 7 changes are off by 132%, 122% and 136% of their mean size (mark 50%); the sign is right in 8, 5 and 7 of 10 (mark 80%). That misses. Scored again afterwards, with each polar cell's own permittivity: 7 changes are off by 62%, 72% and 63% of their mean size; the sign is right in 8, 6 and 7 of 10.", "SrTiO₃'s permittivity between ±1 MV/cm at room temperature, from a fit that is probably extrapolated, and which of two directions in rutile a field lowers more, in r²SCAN+rVV10, PBEsol and the LDA: 1 value is off by 39%, 54% and 17%, or with signs 39%, 54% and 17% (mark 30%); the sign is right in 1, 1 and 1 of 1 (mark 100%). That misses.", "Undoped oxides' soft modes at room temperature, in r²SCAN+rVV10, PBEsol and the LDA: 11 values are off by a mean 17%, 27% and 15%, or with signs −14%, −27% and −9% (mark 15%). That misses.", "Undoped oxides' lattice constants at room temperature, in r²SCAN+rVV10, PBEsol and the LDA: 12 values are off by a mean 0.2%, 0.3% and 1.2%, or with signs −0.2%, −0.3% and −1.2% (mark 0.5%). That passes.", "Undoped oxides' optical permittivity, which for the first method is PBEsol's on its structure, in r²SCAN+rVV10, PBEsol and the LDA: 7 values are off by a mean 15%, 16% and 15%, or with signs 15%, 16% and 15% (mark 10%). That misses.", "Undoped oxides' gaps, mostly optical ones, in HSE06, the dielectric-dependent hybrid, r²SCAN+rVV10, PBEsol and the LDA: 18 values are off by a mean 8%, 6%, 29%, 42% and 40%, or with signs −2.6%, 3.0%, −29%, −42% and −40% (mark 10%); 11 changes are off by 38%, 20%, 38%, 48% and 43% of their mean size (mark 50%); the sign is right in 10, 11, 10, 9 and 10 of 11 (mark 80%). That passes.", "Undoped rutile TiO₂ is much too soft here. Its permittivity in r²SCAN+rVV10 is about 270 along a and 440 along c, against a measured 90 and 167 at room temperature, and 115 and 251 at 4 K (Samara and Peercy). So it probably turns polar too readily with strain or dopants. In PBEsol even the stress-free crystal distorts, by its vibration at (½, ½, ¼), which the real one doesn't.", "A ferroelectric cell's permittivity is that of one frozen domain. So a dopant or strain that makes it more polar can lower it here, and yet raise it at room temperature, by bringing the Curie point nearer. No such permittivity has a check against measurements.", "A finer k-mesh moved a soft mode's force constant by up to 0.1 eV/Å² in rutile, anatase and SrTiO₃, which is about 3% of a permittivity of 100, and 30% of one of 1,000. Equivalent axes can differ by as much. Four cases were repeated whole on finer meshes, which moved their gaps by under 1%.", "In the first 63 repeats in Quantum ESPRESSO, with other potentials, PBEsol's 1/ε differed by a median 3%. Soft crystals differed more: KTaO₃'s permittivity was about 330 here and 2,500 there, and BaO's 109 and 75.", "A doped cell is one arrangement, and not an average over them. So the arrangement, and the cell's shape, can decide the sign of a change, and of a trend with the share.", "The learned potential slightly favours polar forms. Of the first 135 cells that were searched again from another seed, two ended lower, by 1 and 4 meV per formula unit. "], "static_permittivity_along_a_b_c": {"r²SCAN+rVV10": [56.4, 56.4, 43.6], "PBEsol": [59.7, 59.7, 46.4], "LDA": [53.6, 53.6, 43.2]}, "mean_static_permittivity": {"r²SCAN+rVV10": 52.1, "PBEsol": 55.3, "LDA": 50.1}, "principal_static_permittivities": {"r²SCAN+rVV10": [42.9, 44.1, 69.5], "PBEsol": [41.8, 46.9, 77.2], "LDA": [42.5, 43.5, 64.4]}, "optical_permittivity_along_a_b_c": {"PBEsol on the r²SCAN+rVV10 structure": [6.06, 6.06, 7.07], "PBEsol": [5.98, 5.98, 7.05], "LDA": [6.04, 6.04, 7.04]}, "along b (the most polarisable axis in PBEsol)": {"static_permittivity's_numerical_range": {"r²SCAN+rVV10": [55.1, 57.9], "PBEsol": [58.1, 61.5], "LDA": [52.4, 54.9]}, "permittivity_between_fields_of_±1_MV_per_cm": {"r²SCAN+rVV10": 56.2, "PBEsol": 59.5, "LDA": 53.4}, "polarisation_gained_in_each_field_uC_per_cm2": {"r²SCAN+rVV10": [4.89, 4.89], "PBEsol": [5.18, 5.18], "LDA": [4.64, 4.64]}, "energy_stored_in_each_field_J_per_cm3": {"r²SCAN+rVV10": [2.42, 2.42], "PBEsol": [2.58, 2.58], "LDA": [2.31, 2.31]}}, "soft_mode_along_a_b_c_per_cm": {"r²SCAN+rVV10": [131, 131, 226], "PBEsol": [121, 121, 209], "LDA": [129, 129, 220]}, "its_share_of_the_ions'_permittivity": {"r²SCAN+rVV10": [0.22, 0.22, 0.18], "PBEsol": [0.26, 0.26, 0.24], "LDA": [0.22, 0.22, 0.15]}, "the_cell's_lowest_and_highest_optical_vibration_per_cm": {"PBEsol": [84, 806]}, "gap_eV": {"r²SCAN+rVV10": 2.08, "PBEsol": 1.67, "LDA": 1.62, "HSE06": 3.35, "dielectric-dependent hybrid": 3.17}, "dielectric-dependent_hybrid's_share_of_exact_exchange": 0.156, "space_group": {"r²SCAN+rVV10": "C2/m", "PBEsol": "C2/m", "LDA": "C2/m"}, "a_b_c_A": {"r²SCAN+rVV10": [4.518, 4.518, 2.932], "PBEsol": [4.532, 4.532, 2.93], "LDA": [4.489, 4.489, 2.91]}, "angles_deg": {"r²SCAN+rVV10": [89.9, 90.1, 90.2], "PBEsol": [89.9, 90.1, 90.3], "LDA": [89.9, 90.1, 90.2]}, "volume_per_formula_unit_A3": {"r²SCAN+rVV10": 29.92, "PBEsol": 30.09, "LDA": 29.33}, "mean_polar_shift_of_Ti_along_a_b_c_A": {"r²SCAN+rVV10": [0.0, 0.0, 0.0], "PBEsol": [0.0, 0.0, 0.0], "LDA": [0.0, 0.0, 0.0]}, "what_explains_them_in_r²SCAN+rVV10": {"by_element": {"Ti": {"mean_bond_A": 1.945, "shortest_bond_A": 1.891, "coordination": 5.9, "largest_shift_A": 0.12, "mean_PBEsol_born_charge_along_a_b_c_e": [5.8, 5.8, 6.93]}, "Ge": {"mean_bond_A": 1.901, "shortest_bond_A": 1.877, "coordination": 6.0, "largest_shift_A": 0.04, "mean_PBEsol_born_charge_along_a_b_c_e": [4.62, 4.62, 5.06]}, "O": {"largest_shift_A": 0.08, "mean_PBEsol_born_charge_along_a_b_c_e": [-2.68, -2.68, -3.11]}}, "framework's_bonds": {"ideal": 48, "lost": 0, "new": 0}, "valence_edge": {"over_the_mean_potential_at_the_oxygen_cores_eV": 122.96, "elements'_shares": {"O": 0.99}}, "conduction_edge": {"over_the_mean_potential_at_the_oxygen_cores_eV": 125.04, "elements'_shares": {"Ti": 0.84, "O": 0.09, "Ge": 0.07}}}, "changes": {"from": "rutile TiO₂, stress-free", "1000 over the mean static permittivity": {"r²SCAN+rVV10": 16.1, "PBEsol": 16.0, "LDA": 15.8, "methods_agree_on_the_sign": "yes"}, "the permittivity between fields of ±1 MV/cm along the most polarisable axis": {"r²SCAN+rVV10": -247.8, "PBEsol": -355.5, "LDA": -218.6, "methods_agree_on_the_sign": "yes"}, "the gap, in eV": {"r²SCAN+rVV10": -0.13, "PBEsol": -0.2, "LDA": -0.22, "HSE06": -0.05, "dielectric-dependent hybrid": 0.17, "methods_agree_on_the_sign": "no"}}, "r²SCAN+rVV10_structure": {"cell_A": [[4.51, 4.51, 0.0], [4.526, -4.526, -0.006], [-4.514, 0.004, -5.86]], "fractional_positions": {"Ti": "0.3750 0.8750 0.7500; 0.1258 0.6132 0.2515; 0.6242 0.1368 0.2485; 0.0008 0.9820 0.0017; 0.7492 0.7680 0.4983", "Ge": "0.8750 0.3750 0.7500; 0.2531 0.2522 0.5063; 0.4969 0.4978 0.9937", "O": "0.3753 0.1833 0.7506; 0.3747 0.5667 0.7494; 0.0534 0.7500 0.4997; 0.4463 0.7500 0.4997; 0.1319 0.3228 0.2638; 0.1320 0.9390 0.2639; 0.1925 0.4982 0.9936; 0.8765 0.0763 0.7531; 0.8735 0.6737 0.7469; 0.5575 0.2518 0.5064; 0.9489 0.2518 0.5064; 0.6181 0.4272 0.2362; 0.3037 0.0000 0.0003; 0.6966 0.0000 0.0003; 0.6180 0.8110 0.2361; 0.8011 0.4982 0.9936"}}, "run_times": ["a search with the learned potential PET-MAD, 6 runs (24 atoms): 43 to 94 s each on 16 vCPUs (AMD EPYC, Intel Xeon).", "PBEsol relaxation in VASP, 15 runs (24 atoms): 53 to 577 s each on 16 vCPUs (AMD EPYC, Intel Xeon).", "PBEsol forces on displaced atoms in VASP, 16 runs (24 atoms): 512 to 1,820 s each on 16 vCPUs (AMD EPYC, Intel Xeon).", "r²SCAN+rVV10 relaxation in VASP, 9 runs (24 atoms): 476 to 1,492 s each on 16 vCPUs (AMD EPYC, Intel Xeon).", "PBEsol permittivity and Born charges by perturbation theory in VASP, 5 runs (24 atoms): 873 to 1,419 s each on 16 vCPUs (AMD EPYC).", "r²SCAN+rVV10 forces on displaced atoms in VASP, 11 runs (24 atoms): 572 to 1,406 s each on 16 vCPUs (AMD EPYC, Intel Xeon).", "r²SCAN+rVV10 forces on a crystal that slides across the grid in VASP, 6 runs (24 atoms): 154 to 983 s each on 16 vCPUs (AMD EPYC, Intel Xeon).", "r²SCAN+rVV10 relaxation under constant forces in VASP (24 atoms): 945 s on 16 vCPUs (AMD EPYC).", "r²SCAN+rVV10 levels on a fine mesh in VASP (24 atoms): 447 s on 16 vCPUs (AMD EPYC).", "PBEsol relaxation under constant forces in VASP (24 atoms): 371 s on 16 vCPUs (AMD EPYC).", "PBEsol levels on a fine mesh in VASP, 7 runs (24 atoms): 126 to 1,033 s each on 16 vCPUs (AMD EPYC, Intel Xeon).", "LDA relaxation in VASP, 6 runs (24 atoms): 64 to 877 s each on 16 vCPUs (AMD EPYC, Intel Xeon).", "LDA forces on displaced atoms in VASP, 7 runs (24 atoms): 95 to 1,103 s each on 16 vCPUs (AMD EPYC, Intel Xeon).", "LDA permittivity and Born charges by perturbation theory in VASP (24 atoms): 1,559 s on 16 vCPUs (AMD EPYC).", "LDA relaxation under constant forces in VASP (24 atoms): 236 s on 16 vCPUs (AMD EPYC).", "LDA levels on a fine mesh in VASP (24 atoms): 224 s on 16 vCPUs (AMD EPYC).", "HSE06 single point in VASP, 6 runs (24 atoms): 512 to 1,100 s each on 32 vCPUs (AMD EPYC, Intel Xeon).", "dielectric-dependent hybrid single point in VASP (24 atoms): 613 s on 32 vCPUs (AMD EPYC)."]}